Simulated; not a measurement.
{"formula": "RbCrF3", "space_group": "I4/mcm", "property": "band gap", "method": {"name": "HSE06, without phonons or spin–orbit coupling", "program": "dft", "known_error": "In our tests on 44 magnetic insulators of 3d metals, HSE06 missed the measured gap, mostly an edge of absorption, by 0.7 eV on average, and was usually too wide."}, "notes": ["Whether the gap is direct is judged in the zone of the magnetic cell, which is twice as large as the crystal's primitive cell and folds its bands.", "Excitations within a partly filled d shell can absorb light far below this gap.", "The remaining notes are on the crystal's structure and ground state.", "r²SCAN+U can choose the wrong magnetic order, or give one to a crystal that really has none."], "caution": "The crystal's structure or ground state is in some doubt; see the notes after the results.", "values": {"band_gap_eV": 3.97, "gap_type": "indirect, but nearly direct", "least_direct_gap_eV": 4.0, "sizes_of_the_largest_moments_within_atomic_spheres_μB": {"Cr": 3.12}}, "structure": {"cell": {"a": 6.172, "c": 8.06}, "sites": [["Rb", "4a", 0, 0, 0.25], ["Cr", "4d", 0, 0.5, 0], ["F", "4b", 0, 0.5, 0.25], ["F", "8h", 0.2258, 0.7258, 0]], "relaxed_in": "r²SCAN+U (U = 1 eV on Cr)", "starting_structure": "a calculated one from the Alexandria database"}, "ground_state": {"method": "r²SCAN+U", "program": "dft", "energy_above_hull_meV_per_atom": 34, "band_gap_eV": 2.16, "magnetic_order": "antiferromagnetic"}, "notes_on_the_results": {"notes": ["The remaining notes are on the crystal's structure and ground state.", "The lowest calculated mixture of competing phases rests on the fitted energy of Cr, with which that metal's compounds are usually off by 0.1 eV for each of its atoms, and seldom by over 0.3. Alloys and other metal-rich compounds of Cr are left out in r²SCAN+U, and one of them might lower the mixture."]}, "run_times": {"this_property": ["HSE06 single point with band energies (20 atoms, 32 k-points, bands at 2 k-points, spin-polarised): 18 s on 16 vCPUs (AMD EPYC)."]}}